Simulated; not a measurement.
{"formula": "AgInBi", "space_group": "F-43m", "property": "relaxed structure and formation energy", "method": {"name": "r²SCAN+rVV10", "program": "dft"}, "notes": ["A learned potential took the relaxation's first steps, and DFT finished it. No distortion of lower symmetry was looked for, except any that an order of spins or orbitals brings, so the crystal may be unstable against one.", "The values with spin–orbit coupling rest on a further run, with no atom moved. All the others leave it out.", "The hull is built from a list of measured and predicted phases of these elements, in the same method. Most of those were relaxed by a learned potential and then loosely by DFT, which in a few left the potential's cell as it was.", "In our tests the cohesive energies of 22 transition metals missed by 0.4 eV per atom on average, and a compound carries its elements' errors in proportion.", "Without spin–orbit coupling, which lowers free atoms of Tl, Pb, Bi and Po, the cohesive energy is too high.", "The states at the Fermi level are averaged over about 0.1 eV.", "The formation energy is relative to fcc Ag, fcc In and rhombohedral Bi.", "Our list of phases has no other structure of this formula, so none was compared."], "structure": {"cell": {"a": 6.814}, "sites": [["Ag", "4a", 0, 0, 0], ["In", "4c", 0.25, 0.25, 0.25], ["Bi", "4d", 0.75, 0.75, 0.75]], "relaxed_in": "r²SCAN+rVV10", "before_relaxation": {"source": "a calculated one from the Alexandria database", "space_group": "F-43m", "cell": {"a": 6.922}, "sites": [["Ag", "4a", 0, 0, 0], ["In", "4c", 0.25, 0.25, 0.25], ["Bi", "4d", 0.75, 0.75, 0.75]]}}, "values": {"formation_energy_eV_per_atom": 0.065, "energy_above_hull_meV_per_atom": 110, "cohesive_energy_eV_per_atom": 2.72, "band_gap_eV": 0.0, "states_at_fermi_level_per_eV_per_atom": 0.47, "unenhanced_sommerfeld_coefficient_mJ_per_K2_per_mol_of_atoms": 1.11, "density_g_per_cm3": 9.06, "volume_Å3_per_atom": 26.36, "magnetic_order": "none", "formation_energy_with_spin_orbit_eV_per_atom": 0.061, "band_gap_with_spin_orbit_eV": 0.0, "states_at_fermi_level_with_spin_orbit_per_eV_per_atom": 0.44, "dimensions_of_bonding": 3, "is_polar": false, "nearest_neighbours_Å": {"Ag–Bi": 2.95, "Ag–In": 2.95}, "neighbours": {"Ag": "4 In at 2.95 Å and 4 Bi at 2.95 Å", "In": "4 Ag at 2.95 Å and 6 Bi at 3.41 Å", "Bi": "4 Ag at 2.95 Å and 6 In at 3.41 Å"}, "lowest_mixture_of_other_formulas": [{"formula": "Ag3In", "space_group": "Pmmn", "share_of_atoms": 0.444, "formation_energy_eV_per_atom": -0.063, "structure_is_by_analogy": true}, {"formula": "InBi", "space_group": "F-43m", "share_of_atoms": 0.444, "formation_energy_eV_per_atom": -0.04, "structure_is_from": "the Materials Project"}, {"formula": "Bi", "share_of_atoms": 0.111}], "energy_above_that_mixture_meV_per_atom": 110}, "notes_on_the_results": {"notes": ["The InBi in the mixture lies 13 meV per atom below a measured form, which is in space group P4/nmm (COD 9008957).", "No lower state came from starting with parallel spins."], "on_the_method": {"known_error": "On compounds with a large volume per atom in our tests, it missed measured formation enthalpies by 0.06 eV per atom and volumes by 1.7% on average. Its competing phases and elements may have used any of our builds. Put on one zero, their energies agreed within 0.13 meV per atom in nine of ten, but about one magnetic run in fifty ended in another state."}}, "run_times": {"relaxation_and_ground_state": ["The learned potential PET-MAD, first guess at the structure, which DFT may not use (3 atoms): 8 s on 4 vCPUs (AMD EPYC).", "r²SCAN+rVV10 single point, 4 runs (3 atoms): from 7 s (432 k-points, spin-polarised, light settings) to 11 s (5×5×5 k-mesh, spin-polarised) on 4 vCPUs (Intel Xeon), summing to 34 s.", "r²SCAN+rVV10 relaxation, 2 runs (3 atoms, 4 steps): 9 s (8×8×8 k-mesh) and 23 s (14×14×14 k-mesh) on 4 vCPUs (Intel Xeon).", "r²SCAN+rVV10 single point with band energies (3 atoms, 8×8×8 k-mesh, bands at 108 k-points): 11 s on 4 vCPUs (Intel Xeon).", "r²SCAN+rVV10 single point with density of states (3 atoms, 12×12×12 k-mesh): 12 s on 4 vCPUs (Intel Xeon).", "r²SCAN+rVV10+SOC single point with density of states (3 atoms, 12×12×12 k-mesh): 14 s on 16 vCPUs (Intel Xeon).", "Together these used 10 vCPU-minutes."]}}